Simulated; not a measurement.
{"material": "amorphous SiO₂/largely crystalline HfO₂ with an oxide layer of 50% Ba and 50% Tl", "family": "dipole layers between amorphous silica and largely crystalline hafnia", "design": {"dopant": "Tl", "codopant": "Ba", "share": 50}, "added_cations_1e14_per_cm2": {"Ba": 3.63, "Tl": 3.63}, "method": "Learned potentials made this structure. NEP89 quenched the two films, and PET-MAD relaxed them, and then, with every mass set to 25 u, melted the middle of the stack at 5000 K, held it at 3200 K for 4.5 ps, cooled it to 1400 K in 9 ps and then to 100 K, and relaxed it. r²SCAN at 500 eV (PAW, Γ point, dipole correction) then relaxed it for up to 12 steps, towards 0.12 eV/Å. Atoms tagged 0 stayed where the potentials put them, and those tagged 2 moved as one body. The undoped stacks' and crystalline oxides' values were calculated beforehand in the DFT code, with the same PAW files. A threshold shift is the vacuum step of a blank, which is the same stack with a layer of HfO₂, less this stack's.", "check_against_measurements": "This method missed its check: for six elements, differences between mean shifts were 0.32 V off, where 0.25 was allowed and predicting no change gives 0.44. That supports a large change's direction, and not its size. The other quantities are unchecked. No measured shift was compared for Ba. No measured shift was compared for Tl.", "limits": "There is no silicon channel, gate metal or fixed charge, and the layer was put at the interface by hand. The potentials have no explicit long-range electrostatics. PET-MAD's energies favour large dipoles more than r²SCAN's do, so it probably exaggerates differences between layers. The slab's free faces can set its gap. The melt's height is fixed by an assumed volume for each oxide, which the added thickness mostly repeats.", "note": "This is one small glass. Its step scatters from glass to glass by 0.6 to 1.2 V, depending on the layer, so only the mean of many is a prediction. A state's shares are as the DFT code divides it among the atoms, and another division would give other shares.", "zero_of_the_shifts": "The blank only adds HfO₂ to HfO₂, which should shift nothing, yet its vacuum step lies 0.26 ± 0.05 V from that of the stack with no layer, for an unknown cause. So the zero of these shifts is unsure by about that much, and those from the blank were mostly more negative than the measured ones.", "threshold_shift_of_all_cells_V": {"mean": -1.198, "standard_error": 0.087, "cells": 123, "mean_from_the_stack_with_no_layer": -0.944}, "r2SCAN": {"vacuum_step_hafnia_less_silica_eV": -0.561, "slab_gap_eV": 3.354, "highest_filled_state_shares": {"O": 0.62, "Si": 0.01, "Hf": 0.03, "Ba": 0.01, "Tl": 0.34}, "lowest_empty_state_shares": {"O": 0.34, "Si": 0.01, "Hf": 0.15, "Ba": 0.12, "Tl": 0.39}, "threshold_shift_V": -1.334, "largest_force_left_eV_per_angstrom": 0.09, "dopants": {"Ba": {"effective_coordination_number": 5.49, "oxygen_bond_angstrom": 2.748, "share_of_its_oxygens_on_Si": 0.57, "share_of_its_oxygens_on_Hf": 0.52}, "Tl": {"effective_coordination_number": 3.4, "oxygen_bond_angstrom": 2.557, "share_of_its_oxygens_on_Si": 0.64, "share_of_its_oxygens_on_Hf": 0.45}}, "Si_O_Si_bridges": 43, "oxygens_on_one_Si": 10, "O_O_bonds": 0}, "structure_from_the_learned_potentials": {"cell_angstrom": [10.5, 10.5, 30.0], "elements": "O O O O Si Si O Si Si Si Si O O Si O O O O Si O O O Si O O O Si Si O Si Si Si Si O O O O Si O O O Si O Si O O O O Si O O O O O O Si Si O Si O O O O O Si O O O O Si O O Hf O O O O O O O O O O O O O O Hf O Hf O Hf O O Hf O O O O O Hf Hf O Hf O O O O O Hf O Hf Hf Hf O Hf O Hf O Hf O O O O O O Hf Hf Hf O Hf O O O Hf Hf Hf O O O O Hf Hf O Ba O Ba O O O Tl Tl Ba O Tl Tl Ba O", "tags": "11100110101111110100100100100100010101110111101110000011010011101010010111211112112221122211221212112121222222211222121212121112221211212112111211111111111111", "positions_angstrom": [[1.858, 4.361, 11.502], [0.616, 5.91, 13.277], [2.298, 8.991, 17.124], [1.158, 9.436, 7.571], [10.282, 9.322, 8.377], [7.569, 5.069, 11.64], [0.842, 10.423, 12.323], [3.871, 9.848, 6.885], [1.948, 4.98, 13.055], [7.702, 5.45, 6.836], [3.708, 0.237, 9.798], [3.904, 6.92, 10.894], [0.68, 6.475, 10.691], [10.299, 6.665, 12.054], [4.898, 8.193, 12.888], [6.9, 4.501, 12.971], [6.388, 6.367, 6.637], [1.672, 10.126, 14.716], [8.786, 3.986, 9.229], [4.925, 8.612, 6.715], [10.328, 4.26, 9.639], [4.45, 1.598, 9.206], [5.206, 7.167, 7.398], [8.754, 10.444, 11.849], [5.641, 7.363, 8.963], [8.546, 9.056, 5.797], [3.593, 7.341, 12.429], [4.771, 2.083, 7.693], [7.656, 3.997, 6.102], [1.153, 5.014, 10.153], [1.164, 9.407, 5.959], [3.706, 4.853, 8.293], [9.131, 0.048, 6.2], [4.793, 4.899, 9.52], [3.899, 6.18, 7.358], [7.919, 3.858, 10.598], [9.299, 10.493, 7.83], [7.039, 3.207, 13.971], [6.335, 10.34, 12.956], [3.282, 5.942, 13.192], [9.624, 7.906, 7.916], [10.138, 9.662, 11.565], [2.326, 8.324, 12.646], [7.868, 0.428, 13.134], [4.825, 9.961, 10.789], [0.422, 7.996, 5.551], [2.595, 0.864, 10.692], [6.491, 6.136, 11.09], [5.23, 6.359, 10.145], [3.931, 3.467, 7.461], [6.352, 2.299, 7.561], [4.395, 0.877, 6.65], [0.125, 0.099, 5.493], [2.744, 9.601, 5.7], [8.47, 0.015, 14.562], [2.099, 9.867, 13.205], [9.46, 7.758, 6.281], [9.995, 8.205, 12.303], [7.792, 2.586, 6.907], [8.871, 6.288, 6.06], [5.535, 2.844, 14.432], [7.646, 2.031, 12.985], [8.921, 5.863, 11.952], [8.246, 1.367, 5.918], [4.968, 9.752, 12.395], [8.867, 2.793, 8.118], [2.232, 3.761, 14.016], [2.251, 5.004, 8.992], [7.91, 5.144, 8.442], [3.055, 7.535, 17.124], [3.472, 9.816, 8.473], [10.398, 9.448, 9.982], [1.956, 2.424, 18.855], [0.411, 5.907, 20.63], [1.479, 9.458, 24.504], [6.207, 7.74, 18.915], [3.232, 0.679, 18.884], [0.658, 4.262, 18.688], [0.875, 7.706, 18.97], [6.722, 5.959, 24.507], [3.208, 9.395, 20.8], [5.933, 4.05, 18.721], [1.794, 7.707, 22.687], [9.537, 9.462, 24.454], [9.533, 5.967, 24.461], [2.176, 2.434, 16.89], [0.453, 2.436, 20.408], [5.574, 0.71, 24.075], [4.324, 4.217, 22.494], [8.166, 5.963, 22.985], [0.467, 9.507, 20.671], [4.704, 7.654, 20.406], [4.324, 0.71, 22.489], [7.049, 4.212, 22.691], [7.114, 5.779, 18.966], [7.048, 0.711, 22.691], [3.163, 5.948, 20.828], [4.28, 5.97, 24.452], [8.415, 6.046, 20.6], [2.05, 6.237, 17.075], [5.578, 4.211, 24.078], [4.568, 0.701, 20.396], [7.048, 7.712, 22.693], [4.53, 4.147, 20.367], [1.797, 0.71, 22.687], [9.576, 0.711, 22.501], [9.536, 2.461, 24.456], [6.723, 9.462, 24.507], [1.794, 4.214, 22.681], [2.912, 9.459, 22.971], [4.281, 9.462, 24.444], [9.883, 0.715, 20.342], [1.942, 9.488, 19.203], [0.331, 0.709, 24.082], [9.575, 4.214, 22.502], [5.573, 7.711, 24.079], [8.486, 0.747, 18.854], [0.332, 4.21, 24.082], [0.704, 0.546, 18.649], [0.329, 7.708, 24.085], [5.726, 2.443, 20.699], [1.478, 5.956, 24.505], [8.428, 9.49, 20.904], [1.478, 2.463, 24.498], [5.711, 9.448, 20.71], [3.185, 2.448, 20.775], [7.154, 2.407, 19.283], [2.914, 5.961, 22.974], [8.164, 9.461, 22.983], [4.281, 2.462, 24.443], [9.838, 4.184, 20.332], [6.722, 2.461, 24.502], [3.457, 7.545, 18.776], [6.0, 0.683, 18.868], [8.166, 2.461, 22.981], [9.841, 7.754, 20.331], [2.913, 2.463, 22.969], [8.474, 4.042, 18.808], [8.432, 2.454, 20.862], [9.576, 7.708, 22.501], [3.214, 4.199, 18.832], [1.875, 5.868, 19.194], [7.226, 9.504, 19.311], [4.323, 7.71, 22.491], [9.626, 4.923, 16.456], [8.065, 3.435, 15.18], [3.978, 4.349, 16.144], [3.654, 0.016, 13.075], [8.806, 8.328, 18.664], [7.535, 6.085, 17.082], [7.085, 1.321, 16.199], [0.649, 2.077, 14.934], [10.176, 9.561, 16.452], [5.664, 5.866, 20.527], [6.502, 8.043, 16.166], [3.688, 0.432, 16.184], [3.995, 2.588, 11.981], [4.296, 7.234, 16.182]]}, "structure_after_r2SCAN": {"cell_angstrom": [10.5, 10.5, 30.0], "elements": "O O O O Si Si O Si Si Si Si O O Si O O O O Si O O O Si O O O Si Si O Si Si Si Si O O O O Si O O O Si O Si O O O O Si O O O O O O Si Si O Si O O O O O Si O O O O Si O O Hf O O O O O O O O O O O O O O Hf O Hf O Hf O O Hf O O O O O Hf Hf O Hf O O O O O Hf O Hf Hf Hf O Hf O Hf O Hf O O O O O O Hf Hf Hf O Hf O O O Hf Hf Hf O O O O Hf Hf O Ba O Ba O O O Tl Tl Ba O Tl Tl Ba O", "tags": "11100110101111110100100100100100010101110111101110000011010011101010010111211112112221122211221212112121222222211222121212121112221211212112111211111111111111", "positions_angstrom": [[1.817, 4.29, 11.492], [0.604, 5.832, 13.287], [1.861, 8.327, 17.031], [1.158, 9.436, 7.571], [10.282, 9.322, 8.377], [7.542, 5.005, 11.664], [0.765, 10.354, 12.291], [3.871, 9.848, 6.885], [1.927, 4.888, 13.057], [7.702, 5.45, 6.836], [3.672, 0.248, 9.789], [3.891, 6.881, 10.845], [0.654, 6.427, 10.701], [10.282, 6.584, 12.072], [4.797, 8.134, 12.884], [6.869, 4.395, 12.977], [6.388, 6.367, 6.637], [1.486, 9.861, 14.69], [8.786, 3.986, 9.229], [4.925, 8.612, 6.715], [10.328, 4.243, 9.612], [4.45, 1.598, 9.206], [5.206, 7.167, 7.398], [8.641, 10.291, 11.801], [5.641, 7.363, 8.963], [8.546, 9.056, 5.797], [3.529, 7.258, 12.378], [4.771, 2.083, 7.693], [7.656, 3.997, 6.102], [1.151, 4.978, 10.154], [1.164, 9.407, 5.959], [3.706, 4.853, 8.293], [9.131, 0.048, 6.2], [4.821, 4.886, 9.488], [3.899, 6.18, 7.358], [7.912, 3.836, 10.586], [9.299, 10.493, 7.83], [6.984, 3.031, 13.889], [6.204, 10.286, 12.967], [3.254, 5.852, 13.12], [9.624, 7.906, 7.916], [10.061, 9.574, 11.552], [2.242, 8.22, 12.557], [7.754, 0.333, 13.058], [4.736, 9.95, 10.807], [0.422, 7.996, 5.551], [2.533, 0.873, 10.646], [6.474, 6.09, 11.116], [5.242, 6.337, 10.136], [3.931, 3.467, 7.461], [6.352, 2.299, 7.561], [4.395, 0.877, 6.65], [0.125, 0.099, 5.493], [2.744, 9.601, 5.7], [8.33, -0.059, 14.505], [1.976, 9.725, 13.186], [9.46, 7.758, 6.281], [9.951, 8.124, 12.312], [7.792, 2.586, 6.907], [8.871, 6.288, 6.06], [5.482, 2.634, 14.338], [7.566, 1.925, 12.814], [8.894, 5.79, 12.005], [8.246, 1.367, 5.918], [4.842, 9.697, 12.406], [8.867, 2.793, 8.118], [2.226, 3.642, 13.979], [2.251, 5.004, 8.992], [7.91, 5.144, 8.442], [2.658, 6.895, 17.061], [3.472, 9.816, 8.473], [10.37, 9.39, 9.979], [1.586, 1.744, 18.822], [0.036, 5.199, 20.585], [1.092, 8.752, 24.441], [5.8, 7.051, 18.869], [2.856, -0.034, 18.834], [0.281, 3.577, 18.631], [0.489, 6.993, 18.931], [6.334, 5.253, 24.444], [2.831, 8.684, 20.741], [5.535, 3.346, 18.668], [1.406, 7.001, 22.624], [9.15, 8.756, 24.391], [9.146, 5.261, 24.398], [1.878, 1.774, 16.859], [0.072, 1.749, 20.355], [5.187, 0.004, 24.012], [3.937, 3.511, 22.431], [7.779, 5.257, 22.922], [0.087, 8.817, 20.598], [4.313, 6.98, 20.352], [3.936, 0.004, 22.426], [6.662, 3.506, 22.628], [6.702, 5.083, 18.933], [6.661, 0.005, 22.628], [2.785, 5.276, 20.768], [3.892, 5.264, 24.389], [8.032, 5.349, 20.562], [1.7, 5.563, 17.026], [5.191, 3.505, 24.016], [4.202, -0.003, 20.334], [6.661, 7.006, 22.63], [4.156, 3.446, 20.321], [1.41, 0.004, 22.624], [9.189, 0.005, 22.438], [9.148, 1.755, 24.393], [6.335, 8.756, 24.444], [1.407, 3.508, 22.618], [2.524, 8.753, 22.908], [3.894, 8.756, 24.381], [9.499, 0.026, 20.28], [1.556, 8.781, 19.151], [-0.056, 0.003, 24.019], [9.188, 3.508, 22.439], [5.186, 7.005, 24.016], [8.124, 0.041, 18.763], [-0.055, 3.504, 24.02], [0.335, -0.118, 18.596], [-0.058, 7.002, 24.022], [5.351, 1.74, 20.636], [1.091, 5.25, 24.442], [8.051, 8.79, 20.828], [1.091, 1.757, 24.435], [5.345, 8.762, 20.65], [2.804, 1.749, 20.702], [6.774, 1.707, 19.211], [2.527, 5.255, 22.911], [7.777, 8.755, 22.92], [3.894, 1.756, 24.38], [9.452, 3.489, 20.278], [6.335, 1.755, 24.44], [3.055, 6.92, 18.713], [5.629, -0.011, 18.798], [7.779, 1.755, 22.918], [9.454, 7.047, 20.28], [2.526, 1.757, 22.906], [8.082, 3.386, 18.758], [8.052, 1.742, 20.787], [9.189, 7.002, 22.438], [2.839, 3.529, 18.798], [1.503, 5.179, 19.156], [6.852, 8.799, 19.236], [3.936, 7.004, 22.428], [9.332, 4.608, 16.55], [8.023, 3.115, 15.098], [3.806, 3.802, 16.231], [3.506, -0.073, 13.08], [8.407, 7.557, 18.609], [6.952, 5.366, 17.014], [6.804, 1.08, 16.075], [0.524, 1.867, 14.798], [9.901, 9.294, 16.345], [5.273, 5.172, 20.469], [6.137, 7.418, 16.199], [3.457, -0.164, 16.264], [3.943, 2.529, 12.016], [3.927, 6.634, 16.143]]}, "run_times": ["melt and quench of 2 cells with the learned potential PET-MAD, 64 runs (158 atoms): 1,939 to 5,186 s each on 4 vCPUs (AMD EPYC, Intel Xeon).", "r²SCAN relaxation, 123 runs (158 atoms): 122 to 1,612 s each on 16 vCPUs (AMD EPYC, Intel Xeon).", "HSE06 single point, 4 runs (158 atoms): 371 to 1,193 s each on 16 vCPUs (AMD EPYC, Intel Xeon)."]}